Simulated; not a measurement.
{"formula": "RbMnPdCl6", "space_group": "Cm", "property": "altermagnetism and spin splitting", "method": {"name": "r²SCAN+U+rVV10 (U = 1.7 eV on Mn)", "program": "dft", "known_error": "Its classing of a given order agreed with a second analysis for all 137 antiferromagnets in our tests, so it is as sure as the calculated order and structure."}, "notes": ["These values belong to the calculated collinear order, which may well not be the real one, and another order would have others.", "The remaining notes are on the crystal's structure and ground state.", "In our tests on five chlorides and bromides, the gap in r²SCAN with a U was up to 1.5 eV too narrow.", "r²SCAN+U+rVV10 can choose the wrong magnetic order, or give one to a crystal that really has none."], "caution": "The crystal's structure or ground state is in some doubt; see the notes after the results.", "structure": {"cell": {"a": 11.09, "b": 5.126, "c": 7.84, "beta": 96.37}, "sites": [["Rb", "2a", 0, 0, 0], ["Mn", "2a", 0.3475, 0, 0.5904], ["Pd", "2a", 0.6359, 0, 0.4196], ["Cl", "2a", 0.1389, 0, 0.4213], ["Cl", "2a", 0.3009, 0, 0.8744], ["Cl", "2a", 0.4368, 0, 0.2969], ["Cl", "2a", 0.5689, 0, 0.6935], ["Cl", "2a", 0.6955, 0, 0.1475], ["Cl", "2a", 0.8388, 0, 0.5464]], "relaxed_in": "r²SCAN+U+rVV10 (U = 1.7 eV on Mn)", "starting_structure": "a calculated one from the Alexandria database"}, "values": {"is_altermagnet": false, "largest_spin_moment_within_a_sphere_μB": 4.34}, "ground_state": {"method": "r²SCAN+U+rVV10", "program": "dft", "energy_above_hull_meV_per_atom": 35, "magnetic_order": "antiferromagnetic"}, "notes_on_the_results": {"notes": ["In the calculated order, spins are opposed in all of the Mn–Mn pairs at 5.13 Å and in half at 6.11 Å. The real crystal's pattern can be another.", "It isn't an altermagnet, since a translation takes one spin's atoms to the other's, which makes the two spins' bands the same at every k-point. None of the orders that were searched is one.", "The remaining notes are on the crystal's structure and ground state.", "The crystal's relaxation moved far from the starting structure.", "The crystal's relaxation began in space group P1 with 9 atoms in the primitive cell, and ended within 0.03 Å of the higher symmetry of space group Cm."]}}